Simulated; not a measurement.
{"formula": "Nd2Ti2O5S2", "space_group": "I4/mmm", "property": "point defect", "of": {"defect": "Ti vacancy"}, "method": {"name": "HSE06 supercell at one k-point, with the atoms held where r²SCAN left them after a search in PBEsol, and corrected for its size", "program": "VASP 6.6.1, with our DFT code for the band gap and the permittivities, and pydefect 0.10.1 for the correction"}, "notes": ["Charges from +2 to −4 were calculated, in a supercell of 99 atoms whose images lie 11.5 Å apart. There, at one mean-value k-point, away from Γ, VASP relaxed 33 defect structures with PBEsol, and then, with r²SCAN, the best at each charge that the defect held. A relaxation stops, often at its first step in the second functional, once it is predicted to gain under 4 meV more in the first or 8 meV in the second, and that gain is counted. One that runs out of steps may have up to 50 meV left. The size correction (after Kumagai and Oba) uses a static permittivity of 24 to 117 by axis.", "At a charge of −2 or above, the vacancy's holes can bond the anions around it in many ways. So further starting structures brought those anions together, or moved one towards the empty site. The most promising new structures, if any, were also relaxed in r²SCAN, and count where it finds them clearly lower. A still lower one isn't ruled out.", "Only the nearest neighbours are listed, so longer bonds may be left out.", "The remaining notes are on the crystal's structure and ground state.", "Nd is calculated as trivalent, with its 4f electrons held in the core, so their moment and levels are left out. Its PAW file is pslibrary's, regenerated with an added f projector that was set by agreement with VASP.", "The gap in r²SCAN is typically 20 to 30% too narrow, by our tests."], "caution": "Some of these results are doubtful; see the notes after them.", "values": {"host_band_gap_eV": 2.03, "stable_charges": null, "transition_levels": [{"charges": "0/-4", "above_valence_band_eV": null, "below_conduction_band_eV": null}]}, "structure": {"cell": {"a": 3.847, "c": 23.306}, "sites": [["Nd", "4e", 0, 0, 0.3349], ["Ti", "4e", 0, 0, 0.0769], ["O", "2a", 0, 0, 0], ["O", "8g", 0, 0.5, 0.0958], ["S", "4e", 0, 0, 0.2032]], "relaxed_in": "r²SCAN", "starting_structure": "a measured one from the Crystallography Open Database"}, "ground_state": {"method": "r²SCAN", "program": "our DFT code", "energy_above_hull_meV_per_atom": 0, "magnetic_order_without_4f_moments": "none"}, "notes_on_the_results": {"notes": ["VASP then ran HSE06 on four of the defect's structures and on the perfect cell, with the atoms held. Those are the states that were stable in r²SCAN or might become so, and the hybrid hasn't tested any other charge. The valence-band top is the perfect cell's highest level, moved by r²SCAN's step from its k-point to the true top, and the gap of 2.0 eV is HSE06's by our DFT code. The 4f electrons of Nd are held in the core, so any band edge, level or trapping that they would bring is left out.", "As the Fermi level rises through the gap, the defect's charge seems to go from 0 to −4. (0/−4) isn't settled: at a charge of −1, its hole might trap itself in so polar a crystal, and no distortion that would trap it was calculated. The charge of 0 may not be stable at all, since the state at a charge of −1 may lie lower. No positive state was found to be stable in the gap.", "Counting from the valence-band top, the study from r²SCAN's energies, in the same gap, has (0/−4) unsettled at 0.32 eV. Not all of that study's levels are settled.", "At a charge of −4, its 5 nearest O (at first 1.79 to 1.97 Å away) move by up to 0.3 Å outwards. At a charge of 0, one O atom nearby moves 2.7 Å, and then has 1 S at 1.59 Å, and 3 atoms have between them formed 1 O–S bond of 1.59 Å and 1 S–S bond of 2.16 Å.", "At a charge of −4, HSE06 leaves a force of 1.1 eV/Å, net of any in the perfect cell, on an atom, so that state might gain up to some tenths of an eV by relaxing.", "These further numbers aren't settled. By HSE06's own states, at 0, −2, −3 and −4, (0/−4) lies 0.45 eV above the valence-band top.", "The study in r²SCAN has these doubts, which the hybrid hasn't tested. With the Fermi level at the valence-band top, Nd on Ti's site and a distant vacancy of Nd together cost 1.5 eV less, so there this vacancy may turn into such a pair."], "on_the_method": {"known_error": "This sort of defect wasn't checked systematically, but donors' levels deeper than 0.1 eV were 0.3 eV from measured ones on average, and anion vacancies' 0.5 eV."}}, "run_times": {"this_property": ["Our DFT code, r²SCAN single point (11 atoms, 49 k-points): 8 s on 4 vCPUs (Intel Xeon).", "Our DFT code, HSE06 single point with band energies (11 atoms, 147 k-points, bands at 2 k-points): 2.1 min on 16 vCPUs (Intel Xeon).", "Our DFT code, r²SCAN single point with band energies (11 atoms, 144 k-points, bands at 4 k-points): 9 s on 4 vCPUs (Intel Xeon).", "Our DFT code, r²SCAN DFPT Γ-point phonons, permittivity and Born charges with their ground state (11 atoms, 128 k-points, 512-point k-mesh for the field's response in a reduced basis, 1,536-point k-mesh for the sum of the electric susceptibility): 11 min on 16 vCPUs (AMD EPYC).", "pydefect, finite-size charge corrections, 38 runs: 2 to 6 s each on 4 vCPUs, summing to 1.7 min.", "Its runs, timed or not, include those on the perfect crystal, and the semilocal search for the defect's structures."]}}